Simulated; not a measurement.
{"formula": "BaSn2O2(OH)2", "space_group": "P2_1/m", "property": "point defect", "of": {"defect": "S on O's site", "site": ["O", "2e", 0.7942, 0.25, 0.7081]}, "method": {"name": "HSE06 supercell at one k-point, with the atoms held where r²SCAN+rVV10 left them after a search in PBEsol, and corrected for its size", "program": "VASP 6.6.1, with our DFT code for the band gap and the permittivities, and pydefect 0.10.1 for the correction"}, "notes": ["Charges from +2 to −2 were calculated, in a supercell of 72 atoms whose images lie 10.3 Å apart. There, at one mean-value k-point, away from Γ, VASP relaxed 19 defect structures with PBEsol, and then, with r²SCAN+rVV10, the best at each charge that the defect held. A relaxation stops, often at its first step in the second functional, once it is predicted to gain under 4 meV more in the first or 8 meV in the second, and that gain is counted. One that runs out of steps may have up to 50 meV left. The size correction (after Kumagai and Oba) uses a static permittivity of 7.1 to 15.0 by axis. Of three sites it is on the one that is lowest at a charge of 0, by 0.23 and 0.24 eV in PBEsol. Its other charges were started only there, and on another site its levels may differ. Of the four sites that O has, only three were calculated.", "VASP then ran HSE06 on four of the defect's structures and on the perfect cell, with the atoms held. Those are the states that were stable in r²SCAN or might become so, and the hybrid hasn't tested any other charge. The valence-band top is the perfect cell's highest level, moved by r²SCAN's step from its k-point to the true top, and the gap of 2.7 eV is HSE06's by our DFT code. These values leave out spin–orbit coupling, which hardly changes the ground state's gap.", "An electron that might trap itself beside it wasn't sought. Only the nearest neighbours are listed, so longer bonds may be left out.", "The remaining notes are on the crystal's structure and ground state.", "The gap in r²SCAN+rVV10 is typically 20 to 30% too narrow, by our tests."], "caution": "Some of these results are doubtful; see the notes after them.", "values": {"host_band_gap_eV": 2.65, "stable_charges": null, "transition_levels": [{"charges": "+2/0", "above_valence_band_eV": null, "below_conduction_band_eV": null}]}, "structure": {"cell": {"a": 7.181, "b": 5.731, "c": 7.514, "beta": 108.46}, "sites": [["Ba", "2e", 0.191, 0.25, 0.4351], ["Sn", "2e", 0.0873, 0.25, 0.8927], ["Sn", "2e", 0.6475, 0.25, 0.1425], ["O", "2e", 0.5289, 0.25, 0.3593], ["O", "2e", 0.7942, 0.25, 0.7081], ["O", "4f", 0.1466, 0.5013, 0.7247], ["H", "2e", 0.6348, 0.25, 0.4805], ["H", "2e", 0.7042, 0.25, 0.7808]], "relaxed_in": "r²SCAN+rVV10", "starting_structure": "a measured one from the Crystallography Open Database"}, "ground_state": {"method": "r²SCAN+rVV10", "program": "our DFT code", "energy_above_hull_meV_per_atom": 30, "magnetic_order": "none"}, "notes_on_the_results": {"notes": ["The study in r²SCAN has these doubts. At a charge of +1 no opposite charge draws the hole, and the perfect crystal may trap one about as deeply, as it did in about half of our other such cases. So that charge's energy and levels aren't settled. Whether a charge more positive than 0 is stable isn't known, since that turns on an energy that this method can't give. The hybrid ran only on its structures, so a level beside a charge of +1 isn't settled here either.", "As the Fermi level rises through the gap, the defect's charge seems to go from +2 to 0. (+2/0) isn't settled, and came out 0.71 eV above the valence-band top and 1.94 eV below the conduction-band bottom. It takes more than one electron at once (negative U), and there the charge +1 lies 0.12 eV higher. No negative state was found to be stable in the gap.", "Counting from the valence-band top, the study from r²SCAN+rVV10's energies, in the same gap, has (+2/+1) unsettled at 0.41 eV; (+1/0) at 0.82 eV. That study's energy at a charge of +1 isn't plain r²SCAN's, whose self-interaction tends to spread a carrier. The trapped hole's energy is taken from its orbital, as calculated in the same structure without that carrier. Not all of that study's levels are settled.", "At a charge of 0, it has 2 H at 2.03 Å, where O had 2 H at 0.97 to 1.73 Å, and lies 0.8 Å off the site, and one H atom has moved 2.1 Å away from the defect's site. At a charge of +2, it has 2 H at 2.19 to 2.50 Å and 1 Sn at 2.39 Å, where O had 2 H at 0.97 to 1.73 Å, and lies 1.5 Å off the site, and one H atom has moved 2.2 Å away from the defect's site.", "With self-interaction taken out, the study in r²SCAN traps a hole 0.82 eV from the valence-band top, at a charge of +1. Methods can differ by half an eV or more on such a carrier, even on one structure.", "HSE06 often makes so wide a gap too narrow, by a few tenths of an eV or, in the widest, by over 2 eV, so levels may lie further from one edge or both than is given, and one just inside the true gap may be missed.", "The remaining notes are on the crystal's structure and ground state.", "The crystal's relaxation began in space group P2_1 with 18 atoms in the primitive cell, and ended within 0.03 Å of the higher symmetry of space group P2_1/m."], "on_the_method": {"known_error": "This sort of defect wasn't checked systematically, but donors' levels deeper than 0.1 eV were 0.3 eV from measured ones on average, and anion vacancies' 0.5 eV."}}, "run_times": {"this_property": ["Our DFT code, r²SCAN single point (18 atoms, 36 k-points): 29 s on 4 vCPUs (AMD EPYC).", "Our DFT code, r²SCAN single point (18 atoms, 150 k-points): 12 s on 16 vCPUs (AMD EPYC).", "Our DFT code, r²SCAN single point with band energies, 2 runs (18 atoms, 36 k-points): 11 s (bands at 47 k-points) and 18 s (bands at 93 k-points) on 16 vCPUs (AMD EPYC).", "Our DFT code, r²SCAN single point with band energies (18 atoms, 36 k-points, bands at 27 k-points): 45 s on 4 vCPUs (AMD EPYC).", "Our DFT code, HSE06 single point with band energies (18 atoms, 36 k-points, bands at 2 k-points): 88 s on 16 vCPUs (AMD EPYC).", "Our DFT code, r²SCAN single point with band energies (18 atoms, 64 k-points, bands at 4 k-points): 38 s on 4 vCPUs (Intel Xeon).", "Our DFT code, r²SCAN DFPT Γ-point phonons, permittivity and Born charges with their ground state (18 atoms, 60 k-points, further k-points of its own for the field's response): 46 s on 16 vCPUs (AMD EPYC).", "pydefect, finite-size charge corrections, 30 runs: 2 to 7 s each on 4 vCPUs (AMD EPYC), summing to 1.8 min.", "Its runs, timed or not, include those on the perfect crystal, and the semilocal search for the defect's structures."]}}